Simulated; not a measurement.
{"formula": "Ba3NbO6", "space_group": "P1", "property": "a calculation that gave no result", "of": {"calculation": "a fit to the energies of spin orders", "settings": {"transition": "Curie"}}, "method": {"name": "a fit to the energies of spin orders, for the crystal as relaxed in r²SCAN", "program": "The DFT code for the ground state"}, "notes": ["Those differ slightly, which adds to the error of any difference between the runs, and can by itself fail a check.", "The remaining notes are on the crystal's structure and ground state.", "Where the moments lie on non-metals, the gap in r²SCAN can be far narrower than a hybrid functional's.", "r²SCAN can choose the wrong magnetic order, or give one to a crystal that really has none."], "caution": "The crystal's structure or ground state is in some doubt; see the notes after the results.", "structure": {"cell": {"a": 6.105, "b": 6.125, "c": 6.422, "alpha": 61.35, "beta": 61.5, "gamma": 61.22}, "sites": [["Ba", "1a", 0, 0, 0], ["Ba", "1a", 0.2155, 0.2688, 0.2811], ["Ba", "1a", 0.4578, 0.5027, 0.5597], ["Nb", "1a", 0.7297, 0.7628, 0.754], ["O", "1a", 0.4335, 0.9141, 0.6162], ["O", "1a", 0.4518, 0.6162, 0.1041], ["O", "1a", 0.5121, 0.0171, 0.9593], ["O", "1a", 0.8624, 0.4571, 0.6536], ["O", "1a", 0.9048, -0.0029, 0.4729], ["O", "1a", 0.9976, 0.594, 0.9234]], "relaxed_in": "r²SCAN", "starting_structure": "a calculated one from the Alexandria database"}, "ground_state": {"method": "r²SCAN", "program": "dft", "energy_above_hull_meV_per_atom": 93, "magnetic_order": "ferromagnetic", "kind_of_order_is_decided_in_this_method": false}, "notes_on_the_results": {"notes": ["The calculation in r²SCAN gave no ordering temperature. The couplings were to be fitted to the energies of collinear orders. 18 runs were made, in cells of up to 20 atoms, of which 6 are left out, for moments that changed their sizes or directions. The k-meshes have 24 to 60 points. That leaves too few to fix the couplings, so there are no values. Spins that turn over or change size with their order don't follow a Heisenberg model.", "The remaining notes are on the crystal's structure and ground state.", "The magnetic order is undecided, since the lowest states are too close to rank with confidence.", "The gap depends on the order: in r²SCAN and on the same k-points, another state, with opposed spins and no net moment, has a gap that is 0.05 eV wider."]}, "run_times": {"this_calculation": ["r²SCAN single point (10 atoms, 60 k-points, spin-polarised): 40 s on 4 vCPUs (AMD EPYC).", "r²SCAN single point, 5 runs (20 atoms, spin-polarised): from 16 s to 35 s (both of those: 24 k-points) on 16 vCPUs, summing to 2.1 min.", "r²SCAN single point, 11 runs (20 atoms, spin-polarised): from 8 s to 15 s (both of those: 32 k-points) on 16 vCPUs (AMD EPYC), summing to 2.3 min.", "r²SCAN single point (10 atoms, 60 k-points, spin-polarised): 19 s on 4 vCPUs (AMD EPYC).", "Together these used 74 vCPU-minutes."]}}